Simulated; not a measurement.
{"formula": "C16H30N2O4", "space_group": "C2", "property": "refractive index and optical absorption", "method": {"name": "r²SCAN+rVV10 by independent particles, moved to HSE06's gap, without excitons, local fields, phonons or spin–orbit coupling", "program": "dft", "known_error": "In our tests on three crystals of molecules or rare-gas atoms the refractive index was 6 to 9% too high, partly because their relaxed cells are denser than the measured ones."}, "notes": ["The onsets rest on HSE06's gap, which is too narrow in such crystals, and leave out excitons, which lower a real edge and so take back much of that error, or reverse it. In our two tests, that gap lay 0.3 and 0.4 eV above the measured edge of absorption.", "The remaining notes are on the crystal's structure and ground state.", "In a crystal of molecules, the gap in r²SCAN+rVV10 was typically 35 to 45% narrower than by G₀W₀ in our tests."], "structure": {"cell": {"a": 18.731, "b": 9.021, "c": 5.153, "beta": 102.68}, "sites": [["C", "4c", 0.0289, 0, 0.4154], ["C", "4c", 0.0287, 0.2796, 0.4162], ["C", "4c", 0.0757, 0.1405, 0.4676], ["C", "4c", 0.1035, 0.8044, 0.2798], ["C", "4c", 0.1187, 0.5193, 0.9931], ["C", "4c", 0.1777, 0.5908, 0.2071], ["C", "4c", 0.2166, 0.4744, 0.4006], ["C", "4c", 0.2327, 0.6775, 0.0904], ["H", "4c", 0.0008, 0.9961, 0.2059], ["H", "4c", 0.001, 0.2839, 0.2055], ["H", "4c", 0.0624, 0.3792, 0.4572], ["H", "4c", 0.0756, 0.4736, 0.0811], ["H", "4c", 0.0874, 0.83, 0.658], ["H", "4c", 0.0946, 0.5974, 0.8375], ["H", "4c", 0.1063, 0.1385, 0.6752], ["H", "4c", 0.1158, 0.1378, 0.3419], ["H", "4c", 0.1431, 0.4284, 0.9022], ["H", "4c", 0.1772, 0.4151, 0.4895], ["H", "4c", 0.2055, 0.756, 0.941], ["H", "4c", 0.2297, 0.2368, 0.7523], ["H", "4c", 0.2354, 0.1001, 0.0017], ["H", "4c", 0.2443, 0.3947, 0.2977], ["H", "4c", 0.2427, 0.0257, 0.4406], ["O", "4c", 0.095, 0.8491, 0.0502], ["O", "4c", 0.1442, 0.6855, 0.38], ["N", "4c", 0.0736, 0.8673, 0.4678]], "relaxed_in": "r²SCAN+rVV10", "starting_structure": "a measured one from the Crystallography Open Database"}, "values": {"refractive_index_at_long_wavelengths": 1.57, "electronic_permittivity": 2.45, "refractive_index_at_589_nm": 1.58, "refractive_index_at_589_nm_by_polarisation": {"at 25° from a": 1.55, "along b": 1.57, "at 12° from c": 1.61}, "birefringence_at_long_wavelengths": 0.062, "birefringence_at_589_nm": 0.066, "abbe_number": 65, "onset_of_direct_absorption_at_1_per_μm_eV": 6.71, "onset_above_band_gap_eV": 0.07, "onset_of_direct_absorption_at_10_per_μm_eV": 7.09, "direct_absorption_at_589_nm_per_μm": 0, "efficiency_of_an_ideal_solar_cell_0.5_μm_thick_by_direct_absorption_percent": 0.0}, "ground_state": {"method": "r²SCAN+rVV10", "program": "dft", "energy_above_hull_meV_per_atom": 88, "magnetic_order": "none"}, "notes_on_the_results": {"notes": ["Every transition is moved up by 1.07 eV, which makes the least direct gap 6.65 eV, as in HSE06. That is also its band gap, to within 0.02 eV.", "The transition across r²SCAN+rVV10's least direct gap, at Γ, is weak: its Kane energy 2|p|²/m is 0.25 eV, as a mean over polarisations. The first transition at that point whose mean Kane energy is 1 eV or more lies 0.44 eV higher.", "Some polarisation reaches 1 per μm at 6.66 eV, and at 7.12 eV all of them do, a spread of 0.46 eV. The first polarisation lies at 32° from c and the last at 37° from a, 82° apart.", "Up to 14 eV, the mean ε₂, smoothed by 0.1 eV, has peaks of 1.1 at 7.7 eV and 1.4 at 9.0 eV."]}, "run_times": {"this_property": ["HSE06 single point with band energies (52 atoms, 12 k-points, bands at 4 k-points): 23 s on 16 vCPUs (AMD EPYC).", "r²SCAN+rVV10 single point with independent-particle optics (52 atoms, 45 k-points, 183 bands, k·p interpolation between the k-points): 35 s on 16 vCPUs (AMD EPYC).", "r²SCAN+rVV10 single point with independent-particle optics (52 atoms, 45 k-points, 1 k-point for the optics, 84 empty bands): 40 s on 16 vCPUs (AMD EPYC).", "Together these used 26 vCPU-minutes."]}}